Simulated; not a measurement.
{"formula": "Ca3NpHf2N6", "space_group": "C2/m", "property": "magnetic ground state among collinear orders", "method": {"name": "r²SCAN", "program": "dft", "known_error": "On compounds of Ce, Yb and the actinides in our tests, it told rightly whether a magnet has a net moment or is an antiferromagnet in 29 of 41, and gave moments to 30 of 43 that have no magnetic order."}, "notes": ["The moments are spins alone, and a site's is that within a sphere whose radius is about 0.4 of its atom's shortest bond.", "A label such as N1 counts that element's sites, in the structure's order.", "The values with spin–orbit coupling rest on a further run, with no atom moved and the spins started along c. All the others leave it out. A small change in an actinide's spin doesn't show that the coupling matters little.", "A partly filled 5f shell has several states in r²SCAN, and a calculation can end in one that is up to 0.1 eV per atom above the lowest, with another gap and another ranking of the magnetic orders. In our tests, r²SCAN's volumes for metals with moments on uranium, plutonium or americium ran from 6% too small to 15% too large.", "The moments on neptunium are the spins alone, without the orbital moment, which opposes the spin and is usually as large or larger. The real moments on neptunium, and their order, may be quite different, and in many such metals they vanish.", "DFT can miss strong correlation in the 5f bands of neptunium, so the real states at the Fermi level may be quite different.", "r²SCAN can give a metal moments that are too large, or that the real one lacks, and can choose the wrong order."], "caution": "Some of these results are doubtful; see the notes after them.", "structure": {"cell": {"a": 14.797, "b": 3.355, "c": 6.845, "beta": 104.42}, "sites": [["Ca", "2a", 0, 0, 0], ["Ca", "4i", 0.331, 0, 0.6678], ["Np", "2c", 0, 0, 0.5], ["Hf", "4i", 0.3305, 0, 0.1591], ["N", "4i", 0.1628, 0, 0.6132], ["N", "4i", 0.176, 0, 0.0654], ["N", "4i", 0.4869, 0, 0.257]], "relaxed_in": "r²SCAN", "starting_structure": "a calculated one from the Alexandria database"}, "values": {"magnetic_order": "antiferromagnetic", "kind_of_order_is_decided_in_this_method": false, "net_moment_μB_per_formula_unit": 0.0, "site_moments_μB": {"Np": [2.53, -2.53], "N1": [0.03, -0.03], "N3": [0.06, -0.06]}, "with_spin_orbit": {"sizes_of_spin_moments_μB": {"Np": 2.34}}, "without_it_on_the_same_k_points": {"sizes_of_spin_moments_μB": {"Np": 2.51}}, "list_of_orders": [{"order": "the ground state's order (spins opposed in none of the Np–Np pairs at 3.36 Å, all at 6.84 Å and none at 7.59 Å)", "energy_meV_per_magnetic_atom": -0.2}, {"order": "parallel spins", "energy_meV_per_magnetic_atom": 0}, {"order": "spins opposed in none of the Np–Np pairs at 3.36 Å, none at 6.84 Å and all at 7.59 Å", "energy_meV_per_magnetic_atom": 1.4}, {"order": "spins opposed in half of the Np–Np pairs at 3.36 Å, half at 6.84 Å and 1/4 at 7.59 Å", "energy_meV_per_magnetic_atom": 14.5}, {"order": "spins opposed in all of the Np–Np pairs at 3.36 Å, all at 6.84 Å and half at 7.59 Å", "energy_meV_per_magnetic_atom": 19.2}]}, "ground_state": {"method": "r²SCAN", "program": "dft", "energy_above_hull_meV_per_atom": 18}, "notes_on_the_results": {"notes": ["By their coarse meshes of k-points, the list's energies can be several meV off.", "The magnetic order is undecided, since the lowest states are too close to rank with confidence. One of them has a net moment of 3.0 μB per formula unit, and the values are for another. Spins are parallel out to 6.71 Å, and opposed in all of the Np–Np pairs at 6.84 Å and in none at 7.59 Å. The spins form alternating (001) layers, 6.6 Å apart.", "This is the lowest state found from ten collinear starts. The list's distances and energies, per Np, are from rougher runs with fewer k-points, on the structure relaxed from parallel spins. With the full k-points, and relaxed only where that promised a gain, this state lies 0.9 meV per Np below parallel spins. Relaxing this order promised next to no gain, so its structure is the one to which the parallel start relaxed. The list leaves out further states, from +16.9 up.", "The ground state's bands, in r²SCAN, touch or overlap only slightly, and that functional can close a real gap."]}}